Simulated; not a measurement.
{"formula": "VWO4", "space_group": "Cmmm", "property": "relaxed structure and formation energy", "method": {"name": "r²SCAN", "program": "dft", "known_error": "On oxides and halides in our tests, it missed measured formation enthalpies by 0.07 eV per atom and volumes by 1% on average. Its competing phases and elements may have used one too. Put on one zero, their energies agreed within 0.13 meV per atom in nine of ten, but about one magnetic run in fifty ended in another state."}, "notes": ["A learned potential took the relaxation's first steps, and DFT finished it. No distortion of lower symmetry was looked for, except any that an order of spins or orbitals brings, so the crystal may be unstable against one.", "The values with spin–orbit coupling rest on a further run, with no atom moved and the spins started along c. All the others leave it out.", "The hull is built from a list of measured and predicted phases of these elements, in the same method. Most of those were relaxed by a learned potential and then loosely by DFT, which in a few left the potential's cell as it was.", "In our tests the cohesive energies of 22 transition metals missed by 0.4 eV per atom on average, and a compound carries its elements' errors in proportion.", "The states at the Fermi level are averaged over about 0.1 eV.", "A label such as O1 counts that element's sites, in the structure's order.", "The formation energy is relative to bcc V, bcc W and O₂ molecules.", "Without a U, r²SCAN can turn an insulating oxide or halide with moments into a metal.", "r²SCAN can give a metal moments that are too large, or that the real one lacks, and can choose the wrong order."], "caution": "Some of these results are doubtful; see the notes after them.", "structure": {"cell": {"a": 6.582, "b": 6.794, "c": 2.857}, "sites": [["V", "2a", 0, 0, 0], ["W", "2c", 0.5, 0, 0.5], ["O", "4h", 0.2096, 0, 0.5], ["O", "4i", 0, 0.2936, 0]], "relaxed_in": "r²SCAN", "before_relaxation": {"source": "a guess, made by putting other elements into another crystal's structure, and relaxing or resizing it with learned potentials", "space_group": "Cmmm", "cell": {"a": 6.424, "b": 6.517, "c": 3.1}, "sites": [["V", "2a", 0, 0, 0], ["W", "2c", 0.5, 0, 0.5], ["O", "4h", 0.2044, 0, 0.5], ["O", "4i", 0, 0.302, 0]]}}, "values": {"formation_energy_eV_per_atom": -2.405, "energy_above_hull_meV_per_atom": 38, "cohesive_energy_eV_per_atom": 6.41, "band_gap_eV": 0.0, "states_at_fermi_level_per_eV_per_atom": 0.26, "unenhanced_sommerfeld_coefficient_mJ_per_K2_per_mol_of_atoms": 0.61, "density_g_per_cm3": 7.77, "volume_Å3_per_atom": 10.65, "magnetic_order": "ferromagnetic", "kind_of_order_is_decided_in_this_method": false, "net_moment_μB_per_formula_unit": 2.2, "formation_energy_with_spin_orbit_eV_per_atom": -2.396, "band_gap_with_spin_orbit_eV": 0.0, "states_at_fermi_level_with_spin_orbit_per_eV_per_atom": 0.26, "dimensions_of_bonding": 3, "is_polar": false, "nearest_neighbours_Å": {"W–O": 1.91, "V–O": 1.99}, "neighbours": {"V": "6 O at 1.99 Å [VO₆ octahedron]", "W": "6 O (2 at 1.91 and 4 at 2.00 Å) [WO₆ octahedron]", "O1": "1 W at 1.91 Å and 2 V at 1.99 Å", "O2": "1 V at 1.99 Å and 2 W at 2.00 Å"}, "shortest_distances_of_other_pairs_Å": {"V–V": 2.86, "W–W": 2.86, "V–W": 3.59}, "lowest_mixture_of_other_formulas": [{"formula": "V2WO6", "space_group": "P4_2/mnm", "share_of_atoms": 0.75, "formation_energy_eV_per_atom": -2.54, "structure_is_from": "the Materials Project"}, {"formula": "WO2", "space_group": "Pnma", "share_of_atoms": 0.25, "formation_energy_eV_per_atom": -2.102, "structure_is_from": "the Materials Project"}], "energy_above_that_mixture_meV_per_atom": 26}, "notes_on_the_results": {"notes": ["The crystal lies 38 meV per atom above another structure of this formula, one from our own calculations in space group C2/m. That structure has a formation energy of −2.443 eV per atom and 10.6 Å³ per atom, and is listed with 12 atoms in its primitive cell. On its own mesh of k-points, that structure's gap is zero in r²SCAN (a full calculation may find another magnetic order, and a gap that differs by about 1 eV).", "The magnetic order is undecided, since the lowest states are too close to rank with confidence."]}, "run_times": {"relaxation_and_ground_state": ["The learned potential PET-OMat, first guess at the structure, which DFT may not use (6 atoms): 10 s on 4 vCPUs (AMD EPYC).", "r²SCAN single point, 17 runs: from 6 s (6 atoms, 400 k-points, light settings) to 18 s (12 atoms, 200 k-points, spin-polarised, light settings) on 4 vCPUs (AMD EPYC), summing to 2.9 min.", "r²SCAN single point, 8 runs (spin-polarised): from 7 s to 16 s (both of those: 12 atoms, 720 k-points) on 16 vCPUs, summing to 84 s.", "r²SCAN relaxation, 7 runs (spin-polarised): from 10 s (6 atoms, 576 k-points, 5 steps) to 29 s (24 atoms, 144 k-points, 6 steps) on 16 vCPUs (AMD EPYC), summing to 1.9 min.", "r²SCAN relaxation (6 atoms, 576 k-points, 7 steps): 15 s on 4 vCPUs (AMD EPYC).", "r²SCAN single point with band energies (6 atoms, 1,440 k-points, bands at 500 k-points, spin-polarised): 10 s on 16 vCPUs (AMD EPYC).", "r²SCAN single point with density of states (6 atoms, 324 k-points, 2,592-point k-mesh for the density of states, spin-polarised): 7 s on 16 vCPUs (AMD EPYC).", "r²SCAN+SOC single point with density of states (6 atoms, 324 k-points, 2,592-point k-mesh for the density of states): 29 s on 16 vCPUs (Intel Xeon).", "Together these used 78 vCPU-minutes."]}}